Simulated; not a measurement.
{"material": "amorphous B₆₀N₃₄H₆ at 2.889 g/cm³", "family": "covalent amorphous films", "design": {"base": "B", "second": "N", "second_percent": 34, "third": "H", "third_percent": 6, "fourth": null, "fourth_percent": 0, "packing": 92}, "nominal_atomic_percent": {"B": 60.0, "H": 6.0, "N": 34.0}, "method": "One cell of this glass, which learned potentials quenched from the melt and DFT then relaxed. One cell's values scatter about the glass's. Springs hindered gas molecules from forming while it was hot, and where there is Si they also hinder any O from bonding to C or H. The density is an input. So fast a quench leaves far more dangling bonds than a real film has, and the composition may really crystallise or unmix. VASP then calculated the cells in r²SCAN+rVV10 at one k-point, without spin. A cell counts as relaxed if no force is over 0.15 eV/Å. A learned potential proposes how the ions follow a strain or a field, and directions in which it slides are pinned. That can leave one cell's modulus a fifth too high. The moduli are Voigt's averages, an upper bound. Neighbours are counted within 0.4 Å of the sum of their covalent radii but not across four-membered rings, and their means are over the atoms other than hydrogen. The mean bond length averages each kind of bond's median, and leaves out bonds to hydrogen. The formation energy is from the elements' crystals and molecules, whose runs had their own cutoff and k-meshes, with no correction. The electrons' responses are plain r²SCAN's. The spectrum is of independent electrons on a finer mesh, with the empty bands raised by HSE06's shift. The index is at 633 nm, from ε∞ in a finite field, with that spectrum's dispersion. A defect's absorption can pull a cell's index below √ε∞.", "check_against_measurements": {"summary": "Against measurements on deposited films, at their measured densities, this method's mean error, and its root-mean-square error in a change, were: Young's modulus 15% high and 31% (9 cases, and 4 with no value); index 31% high and 76% (10 cases, and 7 with no value); dielectric constant κ 4% low and 23% (13 cases, and 1 with no value). Over amorphous materials of all sorts, they were 1% high and 2% for 50 bond lengths, and 1% high and 13% for 53 coordination numbers. The index did no better than predicting no change. No formation energy or thermal conductivity was compared.", "properties": {"Young's modulus": {"bar": "missed, with an error in a change of 31%, against a bar of 22% and 143% for predicting no change", "least_change_taken_as_resolved": "37%"}, "dielectric constant κ": {"bar": "missed, with an error in a change of 23%, against a bar of 15% and 40% for predicting no change", "least_change_taken_as_resolved": "27%"}, "mean bond length": {"bar": "missed, with an error in a change of 2.7% among films, against a bar of 2% and 22% for predicting no change", "least_change_taken_as_resolved": "4%"}, "mean coordination number": {"bar": "missed, with an error in a change of 13% (15% among films), against a bar of 10% and 69% for predicting no change", "least_change_taken_as_resolved": "17%"}}, "failed": {"refractive index": "an error in a change of 76%, against a bar of 3.5% and 18% for predicting no change"}}, "atoms_in_the_cell": {"B": 61, "H": 6, "N": 35}, "density_g_per_cm3": 2.889, "youngs_modulus_gpa": 476.869, "mean_coordination": 4.24, "mean_bond_length_angstrom": 1.623, "formation_energy_ev_per_atom": -0.519, "pressure_gpa": 9.255, "bulk_modulus_gpa": 287.64, "shear_modulus_gpa": 194.849, "failures": [], "structure_from_the_learned_potential": {"cubic_cell_side_angstrom": 8.725, "positions_angstrom": {"B": [[4.526, 7.188, 2.346], [0.525, 7.655, 4.6], [4.874, 2.998, 1.067], [5.653, 0.351, 6.888], [0.856, 3.031, 3.445], [6.704, 8.481, 2.659], [7.928, 8.07, 0.342], [2.458, 5.932, 2.022], [0.308, 7.406, 1.947], [2.766, 7.882, 4.827], [4.826, 2.968, 5.002], [1.377, 7.636, 6.102], [0.893, 8.168, 0.467], [4.369, 1.643, 0.294], [4.505, 5.275, 0.768], [1.079, 1.033, 1.306], [4.573, 0.782, 3.326], [2.142, 0.258, 6.589], [1.328, 6.023, 6.758], [1.891, 7.273, 7.832], [2.834, 8.037, 0.64], [5.841, 5.384, 3.98], [2.73, 0.996, 0.424], [4.535, 0.706, 5.706], [3.559, 5.815, 5.964], [4.349, 6.11, 3.805], [2.33, 3.697, 6.132], [5.671, 0.747, 8.555], [4.535, 6.792, 7.768], [8.162, 3.565, 2.146], [4.572, 4.149, 7.416], [0.863, 3.281, 1.332], [3.188, 3.814, 3.192], [2.401, 4.381, 8.621], [2.596, 1.651, 4.442], [2.44, 1.739, 1.984], [0.217, 0.857, 3.153], [6.764, 2.96, 6.585], [7.408, 8.168, 6.503], [6.738, 3.987, 0.161], [2.418, 8.214, 3.202], [0.134, 3.862, 7.478], [3.309, 2.144, 7.807], [0.098, 4.903, 1.122], [7.512, 5.947, 7.786], [0.798, 1.526, 7.333], [6.74, 1.411, 4.44], [0.202, 0.146, 6.056], [7.349, 3.718, 4.684], [0.146, 5.487, 3.42], [5.17, 7.733, 5.764], [5.705, 3.292, 2.784], [8.416, 1.957, 1.54], [6.995, 6.376, 4.691], [4.853, 1.743, 7.237], [5.788, 7.828, 8.0], [6.82, 2.767, 1.581], [8.686, 0.938, 0.045], [7.086, 1.371, 0.501], [6.678, 6.184, 1.527], [0.212, 1.897, 5.554]], "H": [[8.393, 5.275, 6.054], [6.799, 0.655, 6.511], [2.359, 5.449, 4.122], [7.354, 4.495, 5.585], [6.642, 5.501, 2.691], [6.585, 5.523, 7.189]], "N": [[8.489, 4.026, 3.624], [7.444, 0.668, 3.494], [7.453, 3.396, 7.704], [2.215, 1.196, 7.704], [3.045, 0.586, 5.448], [3.061, 5.158, 0.845], [4.508, 5.534, 6.951], [8.42, 6.419, 4.366], [3.95, 6.975, 5.146], [3.097, 1.002, 3.124], [7.466, 5.324, 0.52], [5.222, 6.33, 1.336], [0.808, 5.896, 2.112], [5.274, 8.462, 2.711], [3.235, 3.076, 4.759], [3.305, 7.375, 8.17], [0.859, 8.216, 3.194], [2.229, 5.178, 5.908], [3.109, 3.605, 7.529], [5.936, 3.852, 4.139], [5.291, 3.079, 6.499], [6.549, 7.4, 5.52], [0.973, 4.094, 0.081], [0.99, 1.831, 4.237], [3.003, 7.391, 2.018], [5.235, 1.503, 4.491], [3.031, 5.317, 3.344], [7.443, 7.522, 1.785], [4.384, 3.402, 2.412], [0.022, 5.36, 7.006], [0.903, 2.943, 6.506], [7.455, 2.311, 5.372], [5.204, 4.156, 0.083], [7.291, 7.453, 7.883], [1.95, 3.155, 2.43]]}}, "structure_relaxed_by_dft": {"cubic_cell_side_angstrom": 8.725, "positions_angstrom": {"B": [[4.527, 7.153, 2.38], [0.469, 7.688, 4.596], [4.843, 2.972, 1.045], [5.666, 0.34, 6.843], [0.823, 3.031, 3.419], [6.688, 8.492, 2.63], [7.911, 8.092, 0.283], [2.433, 5.918, 2.048], [0.308, 7.433, 1.918], [2.742, 7.882, 4.872], [4.819, 2.959, 4.995], [1.386, 7.599, 6.111], [0.917, 8.197, 0.425], [4.418, 1.603, 0.272], [4.497, 5.225, 0.817], [1.045, 1.044, 1.314], [4.553, 0.776, 3.321], [2.141, 0.242, 6.614], [1.293, 6.016, 6.63], [1.925, 7.4, 7.819], [2.878, 8.05, 0.697], [5.745, 5.321, 4.132], [2.731, 0.999, 0.464], [4.487, 0.781, 5.756], [3.583, 5.836, 5.973], [4.317, 6.078, 3.845], [2.343, 3.693, 6.138], [5.781, 0.86, 8.488], [4.572, 6.808, 7.864], [8.196, 3.547, 2.215], [4.586, 4.177, 7.416], [0.874, 3.28, 1.363], [3.189, 3.805, 3.184], [2.407, 4.365, 8.627], [2.576, 1.653, 4.439], [2.421, 1.73, 2.005], [0.191, 0.868, 3.183], [6.79, 3.05, 6.522], [7.436, 8.117, 6.466], [6.715, 3.976, 0.244], [2.396, 8.205, 3.224], [0.143, 3.824, 7.514], [3.347, 2.15, 7.792], [0.088, 4.904, 1.126], [7.496, 5.915, 7.781], [0.853, 1.526, 7.323], [6.709, 1.378, 4.449], [0.21, 0.098, 6.04], [7.341, 3.681, 4.701], [0.102, 5.517, 3.419], [5.169, 7.724, 5.748], [5.713, 3.268, 2.768], [8.411, 1.988, 1.533], [6.965, 6.342, 4.695], [4.885, 1.749, 7.21], [5.81, 7.886, 8.037], [6.848, 2.83, 1.59], [8.71, 0.902, 8.68], [7.218, 1.763, 0.11], [6.706, 6.18, 1.525], [0.213, 1.886, 5.547]], "H": [[8.384, 5.286, 6.049], [6.82, 0.61, 6.442], [2.339, 5.394, 4.163], [7.243, 4.361, 5.739], [6.817, 5.576, 2.611], [6.589, 5.466, 7.17]], "N": [[8.509, 4.067, 3.705], [7.422, 0.676, 3.476], [7.46, 3.216, 7.804], [2.263, 1.201, 7.732], [3.014, 0.597, 5.466], [3.044, 5.136, 0.867], [4.509, 5.575, 6.992], [8.382, 6.446, 4.369], [3.951, 7.018, 5.138], [3.076, 0.977, 3.142], [7.474, 5.32, 0.497], [5.219, 6.301, 1.34], [0.778, 5.913, 2.112], [5.257, 8.447, 2.719], [3.237, 3.071, 4.752], [3.278, 7.34, 8.22], [0.842, 8.226, 3.173], [2.245, 5.176, 5.908], [3.12, 3.596, 7.517], [5.939, 3.824, 4.14], [5.318, 3.112, 6.479], [6.52, 7.393, 5.492], [0.981, 4.087, 0.092], [0.965, 1.828, 4.231], [2.997, 7.377, 2.051], [5.209, 1.479, 4.506], [2.999, 5.305, 3.365], [7.448, 7.58, 1.707], [4.391, 3.403, 2.389], [0.011, 5.323, 7.011], [0.912, 2.919, 6.516], [7.465, 2.277, 5.353], [5.195, 4.137, 0.084], [7.288, 7.435, 7.846], [1.963, 3.147, 2.437]]}}, "run_times": ["melt and quenches on learned NEPs in LAMMPS, and an anneal on PET-MAD-S 1.6, 6 runs (102 to 106 atoms): 5,806 to 6,211 s each on 4 vCPUs (AMD EPYC).", "r²SCAN+rVV10 relaxation in VASP, 6 runs (102 to 106 atoms): 343 to 1,263 s each on 16 vCPUs (AMD EPYC, Intel Xeon).", "r²SCAN response to a field in VASP, 4 runs (102 to 104 atoms): 439 to 918 s each on 16 vCPUs (AMD EPYC, Intel Xeon).", "r²SCAN+rVV10 force constants in VASP, 4 runs (102 to 104 atoms): 363 to 1,172 s each on 16 vCPUs (AMD EPYC, Intel Xeon).", "r²SCAN+rVV10 elastic constants in VASP, 6 runs (102 to 106 atoms): 447 to 1,070 s each on 16 vCPUs (AMD EPYC, Intel Xeon).", "HSE06 levels in VASP, 4 runs (102 to 104 atoms): 42 to 70 s each on 16 vCPUs (AMD EPYC, Intel Xeon).", "r²SCAN optical spectrum in VASP, 4 runs (102 to 104 atoms): 161 to 510 s each on 16 vCPUs (AMD EPYC, Intel Xeon)."]}